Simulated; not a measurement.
{"formula": "Na2Cu(CO3)2", "space_group": "P2_1/c", "property": "magnetic ordering temperature, exchange couplings and magnons", "method": {"name": "r²SCAN+U (U = 3 eV on Cu) fit to collinear orders' energies, with a classical Monte Carlo", "program": "The DFT code and UppASD 6.0.2", "known_error": "Our tests had too few crystals with such spins to give its error."}, "notes": ["These values belong to the calculated collinear order, which may well not be the real one, and another order would have others.", "The couplings are from the energies of collinear orders, with the relaxed crystal held. 17 runs were made, in cells of up to 44 atoms. The k-meshes have 16 to 40 points.", "Without a U, this fit gave KCuF₃ five times its measured temperature, so with spins on Cu its temperatures may be far too high.", "The model leaves out anisotropy, which can hold a collinear order against a small gain.", "The Curie–Weiss temperature is much rougher than an ordering temperature, and can have the wrong sign where couplings compete.", "A coupling's neighbours are the number of such pairs that an atom of its first site has, on average.", "With the same couplings, quantum spins S would have mean-field and Curie–Weiss temperatures (S + 1)/S times as large as these classical ones.", "With a U the couplings and magnons may still be too strong. Classical spins order too low, which can hide that in the temperature.", "The remaining notes are on the crystal's structure and ground state.", "In our tests on ten oxides and oxychlorides of divalent Cu, the gap in r²SCAN with a U missed measured ones by 0.4 eV on average, and was from 1.0 too narrow to 0.4 too wide.", "r²SCAN+U can choose the wrong magnetic order, or give one to a crystal that really has none."], "caution": "Some of these results are doubtful; see the notes after them.", "values": {"curie_temperature_K": null, "mean_field_temperature_K": null, "curie_weiss_temperature_K": 9.2, "model_keeps_the_order": false, "magnon_bandwidth_meV": null, "mean_spins_with_what_they_induce_μB": {"Cu": 1.0}, "chief_couplings": [{"pair": "Cu–Cu", "distance_Å": 5.08, "neighbours": 4, "J_meV": 0.63}, {"pair": "Cu–Cu", "distance_Å": 6.15, "neighbours": 2, "J_meV": -0.01}, {"pair": "Cu–Cu", "distance_Å": 6.33, "neighbours": 2, "J_meV": -0.03}, {"pair": "Cu–Cu", "distance_Å": 6.54, "neighbours": 4, "J_meV": -0.01}, {"pair": "Cu–Cu", "distance_Å": 8.08, "neighbours": 2, "J_meV": 0.0}]}, "structure": {"cell": {"a": 5.64, "b": 8.079, "c": 6.152, "beta": 115.24}, "sites": [["Na", "4e", 0.3644, 0.0919, 0.6832], ["Cu", "2a", 0, 0, 0], ["C", "4e", 0.1907, 0.7326, 0.8698], ["O", "4e", 0.0247, 0.2233, 0.1201], ["O", "4e", 0.2144, 0.5762, 0.8271], ["O", "4e", 0.3736, 0.6663, 0.404]], "relaxed_in": "r²SCAN+U (U = 3 eV on Cu)", "starting_structure": "a measured one from the Crystallography Open Database"}, "ground_state": {"method": "r²SCAN+U", "program": "dft", "energy_above_hull_meV_per_atom": 0, "magnetic_order": "ferromagnetic", "kind_of_order_is_decided_in_this_method": false}, "notes_on_the_results": {"notes": ["They are fitted to E = −Σ J e·e over pairs of unit vectors, so a positive J favours parallel spins. There are 6 couplings, out to 8.1 Å, which take in those of longer bonds. Of the couplings, 1 is too small to tell from none, and taken as none. The fit misses the energies by 0.00 meV per spin, where those energies span 2.6 meV per spin. One of the orders lies 0.12 meV per spin below the calculated order.", "All of one atom's couplings add up to: Cu +2.37 meV.", "Cooled in UppASD, the model ends in another collinear order, 0.12 meV per spin below this order. That gain is 8.9% of the cooled state's energy. In that state the Cu–Cu pairs at 6.33 Å that are parallel in this order have a mean cosine of −1.00, and the Cu–Cu pairs at 6.54 Å that are parallel in this order have a mean cosine of −1.00.", "In a classical Monte Carlo (UppASD) the cooled state orders at 6.0 K, against 10 K in mean field. Since that state isn't the collinear order that was calculated, neither of its temperatures is given as a value.", "The remaining notes are on the crystal's structure and ground state.", "The magnetic order is undecided, since the lowest states are too close to rank with confidence.", "The gap depends on the order: in r²SCAN+U and on the same k-points, another state, with opposed spins and no net moment, has a gap that is 0.10 eV wider."]}, "run_times": {"this_property": ["r²SCAN+U single point, 16 runs (spin-polarised): from 12 s (22 atoms, 40 k-points) to 23 s (44 atoms, 24 k-points) on 16 vCPUs (AMD EPYC), summing to 4.7 min.", "r²SCAN+U single point (22 atoms, 40 k-points, spin-polarised): 21 s on 4 vCPUs (AMD EPYC).", "UppASD, classical Heisenberg Monte Carlo temperature scan with the model's ground state (2 spins and 14 couplings per cell, supercells of some thousands of spins): 40 s on 16 vCPUs (AMD EPYC).", "Together these used 87 vCPU-minutes."]}}